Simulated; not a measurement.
{"material": "amorphous SiO₂/largely crystalline HfO₂ with an oxide layer of 50% Li and 50% Ti", "family": "dipole layers between amorphous silica and largely crystalline hafnia", "design": {"dopant": "Li", "codopant": "Ti", "share": 50}, "added_cations_1e14_per_cm2": {"Li": 3.63, "Ti": 3.63}, "method": "Learned potentials made this structure. NEP89 quenched the two films, and PET-MAD relaxed them, and then, with every mass set to 25 u, melted the middle of the stack at 5000 K, held it at 3200 K for 4.5 ps, cooled it to 1400 K in 9 ps and then to 100 K, and relaxed it. r²SCAN at 500 eV (PAW, Γ point, dipole correction) then relaxed it for up to 12 steps, towards 0.12 eV/Å. Atoms tagged 0 stayed where the potentials put them, and those tagged 2 moved as one body. The undoped stacks' and crystalline oxides' values were calculated beforehand in the DFT code, with the same PAW files. A threshold shift is the vacuum step of a blank, which is the same stack with a layer of HfO₂, less this stack's.", "check_against_measurements": "This method missed its check: for six elements, differences between mean shifts were 0.32 V off, where 0.25 was allowed and predicting no change gives 0.44. That supports a large change's direction, and not its size. The other quantities are unchecked. No measured shift was compared for Li. Measured with Ti alone, in other stacks: about +0.25 V for 1 nm of its oxide (Maeng et al., Applied Physics Letters 96, 082905, 2010).", "limits": "There is no silicon channel, gate metal or fixed charge, and the layer was put at the interface by hand. The potentials have no explicit long-range electrostatics. PET-MAD's energies favour large dipoles more than r²SCAN's do, so it probably exaggerates differences between layers. The slab's free faces can set its gap. The melt's height is fixed by an assumed volume for each oxide, which the added thickness mostly repeats.", "note": "This is one small glass. Its step scatters from glass to glass by 0.6 to 1.2 V, depending on the layer, so only the mean of many is a prediction. A state's shares are as the DFT code divides it among the atoms, and another division would give other shares.", "zero_of_the_shifts": "The blank only adds HfO₂ to HfO₂, which should shift nothing, yet its vacuum step lies 0.26 ± 0.05 V from that of the stack with no layer, for an unknown cause. So the zero of these shifts is unsure by about that much, and those from the blank were mostly more negative than the measured ones.", "threshold_shift_of_all_cells_V": {"mean": -0.652, "standard_error": 0.075, "cells": 128, "mean_from_the_stack_with_no_layer": -0.387}, "r2SCAN": {"vacuum_step_hafnia_less_silica_eV": -1.356, "slab_gap_eV": 3.71, "highest_filled_state_shares": {"O": 0.95, "Si": 0.0, "Hf": 0.04, "Ti": 0.0, "Li": 0.0}, "lowest_empty_state_shares": {"O": 0.19, "Si": 0.02, "Hf": 0.0, "Ti": 0.78, "Li": 0.0}, "threshold_shift_V": 0.017, "largest_force_left_eV_per_angstrom": 0.08, "dopants": {"Li": {"effective_coordination_number": 3.2, "oxygen_bond_angstrom": 1.951, "share_of_its_oxygens_on_Si": 0.6, "share_of_its_oxygens_on_Hf": 0.6}, "Ti": {"effective_coordination_number": 4.16, "oxygen_bond_angstrom": 1.855, "share_of_its_oxygens_on_Si": 0.47, "share_of_its_oxygens_on_Hf": 0.4}}, "Si_O_Si_bridges": 42, "oxygens_on_one_Si": 12, "O_O_bonds": 0}, "structure_from_the_learned_potentials": {"cell_angstrom": [10.5, 10.5, 28.0], "elements": "O Si O O O O Si O O O Si O O O Si O O Si O Si O Si O O O Si O Si Si O Si Si O O O O Si O O O O O Si O O O O O Si Si Si Si O O O O O O O O Si O O Si Si Si O O Si O Si O Hf O O O Hf Hf Hf O O O Hf Hf O O O Hf Hf O O Hf O O O O Hf O O Hf Hf Hf O O O O O O Hf O Hf O O O O O Hf O Hf Hf O Hf O Hf O O O O O O Hf O Hf O O O O O Hf Hf O O O O Ti O Ti Li O O Ti Li Ti O O O Li O O Li O O", "tags": "101011110110010110111010100010111101110000100001001010100100000101101100222222211122122112121111122112221122211121212121212121212211221212111211111111111111111111", "positions_angstrom": [[6.1, 0.309, 10.657], [9.276, 6.598, 8.775], [1.154, 10.048, 9.93], [2.996, 5.014, 5.058], [7.776, 2.133, 11.276], [8.84, 6.549, 12.78], [1.813, 1.394, 12.38], [10.081, 8.507, 11.39], [1.563, 6.036, 6.789], [8.8, 6.376, 10.277], [10.406, 10.058, 11.004], [9.256, 2.443, 7.343], [2.486, 1.594, 8.783], [5.271, 1.385, 12.995], [8.118, 1.306, 7.232], [8.993, 0.112, 10.368], [4.207, 4.403, 12.114], [5.619, 5.34, 8.329], [2.261, 2.928, 12.923], [2.59, 0.27, 9.706], [3.292, 0.64, 11.234], [3.418, 9.474, 7.312], [1.611, 9.476, 19.206], [8.483, 7.932, 8.257], [4.881, 9.349, 12.446], [4.455, 5.193, 5.761], [5.246, 6.572, 5.399], [1.819, 4.564, 6.126], [4.976, 0.374, 11.838], [4.248, 5.209, 7.419], [4.157, 7.617, 15.576], [0.635, 3.494, 10.313], [2.46, 0.64, 13.812], [9.672, 3.829, 11.03], [0.328, 7.123, 8.722], [7.453, 8.346, 11.449], [8.839, 7.475, 11.462], [1.755, 4.564, 10.87], [0.644, 3.569, 8.63], [4.739, 2.2, 7.475], [10.146, 8.079, 6.348], [4.772, 8.794, 6.737], [5.549, 5.169, 11.519], [6.522, 4.073, 7.81], [7.016, 1.912, 6.198], [3.622, 9.763, 8.915], [6.17, 6.789, 7.857], [5.554, 6.558, 12.357], [5.922, 2.996, 6.719], [5.887, 7.631, 6.484], [7.565, 0.935, 10.229], [8.675, 8.676, 6.831], [4.876, 9.056, 15.344], [8.685, 10.321, 6.88], [1.153, 2.071, 10.908], [0.257, 4.085, 6.023], [2.465, 3.141, 6.647], [8.584, 3.429, 13.549], [2.119, 8.528, 7.165], [7.323, 1.287, 8.646], [10.026, 3.853, 7.476], [3.101, 0.407, 6.579], [5.366, 3.873, 5.459], [2.554, 4.409, 12.279], [0.922, 7.451, 7.228], [8.313, 3.505, 11.936], [6.973, 4.455, 11.775], [9.201, 5.213, 7.876], [1.574, 6.577, 14.497], [5.356, 5.337, 9.914], [3.167, 1.871, 7.327], [7.318, 8.254, 5.994], [9.694, 2.417, 21.412], [8.339, 9.421, 22.873], [3.088, 5.917, 22.882], [8.338, 5.917, 22.874], [9.707, 5.916, 21.405], [7.037, 4.165, 22.511], [9.706, 9.418, 21.404], [6.509, 2.679, 15.274], [4.216, 9.432, 19.205], [6.477, 0.672, 17.108], [1.792, 7.667, 22.512], [7.044, 7.668, 22.504], [4.926, 6.222, 15.523], [8.28, 0.681, 20.922], [5.889, 2.419, 22.94], [7.928, 0.74, 18.759], [7.971, 7.636, 18.764], [3.03, 4.16, 20.931], [9.41, 9.346, 19.315], [1.784, 0.669, 22.519], [9.374, 0.567, 17.335], [4.195, 6.038, 19.276], [6.818, 2.451, 18.855], [0.909, 4.159, 17.741], [5.437, 9.473, 17.491], [0.636, 2.417, 22.942], [5.559, 4.165, 21.127], [0.176, 2.257, 17.47], [2.629, 4.102, 18.895], [4.454, 5.918, 21.41], [0.311, 4.165, 21.129], [5.899, 5.922, 22.932], [1.609, 2.241, 18.976], [9.384, 2.452, 19.236], [3.043, 7.67, 20.928], [5.558, 0.671, 21.128], [4.442, 2.419, 21.419], [4.146, 2.366, 19.174], [2.818, 0.639, 18.83], [8.992, 3.43, 16.818], [5.9, 9.416, 22.934], [1.432, 0.434, 17.092], [5.569, 7.669, 21.116], [9.343, 7.739, 17.197], [7.037, 0.67, 22.511], [6.922, 5.86, 19.036], [4.454, 9.419, 21.412], [0.128, 9.408, 17.749], [3.08, 2.42, 22.9], [2.75, 7.739, 18.886], [8.281, 4.158, 20.923], [5.381, 5.892, 17.583], [0.647, 5.921, 22.936], [1.354, 7.836, 17.344], [3.088, 9.42, 22.884], [1.279, 2.502, 15.715], [0.31, 0.672, 21.129], [3.029, 0.681, 20.933], [5.321, 2.499, 17.192], [1.453, 5.64, 15.792], [1.786, 4.164, 22.518], [8.331, 2.419, 22.891], [6.924, 9.475, 18.97], [0.321, 7.668, 21.119], [3.937, 0.613, 17.121], [8.294, 7.67, 20.918], [8.006, 4.098, 18.733], [0.338, 6.097, 17.534], [3.938, 2.498, 15.514], [0.646, 9.415, 22.935], [3.928, 4.252, 17.389], [8.232, 5.637, 15.314], [6.276, 8.147, 12.783], [1.681, 6.022, 19.072], [2.584, 1.301, 15.573], [6.18, 0.929, 14.603], [6.555, 4.276, 17.141], [0.18, 7.407, 14.447], [8.82, 7.104, 14.505], [4.873, 2.921, 13.888], [7.942, 3.769, 15.31], [9.423, 5.828, 19.074], [6.467, 7.677, 17.346], [7.438, 8.314, 14.204], [3.45, 9.442, 13.815], [2.045, 5.604, 13.255], [3.919, 7.729, 17.222], [2.526, 4.061, 15.853], [0.54, 0.279, 12.335], [2.804, 7.689, 14.635]]}, "structure_after_r2SCAN": {"cell_angstrom": [10.5, 10.5, 28.0], "elements": "O Si O O O O Si O O O Si O O O Si O O Si O Si O Si O O O Si O Si Si O Si Si O O O O Si O O O O O Si O O O O O Si Si Si Si O O O O O O O O Si O O Si Si Si O O Si O Si O Hf O O O Hf Hf Hf O O O Hf Hf O O O Hf Hf O O Hf O O O O Hf O O Hf Hf Hf O O O O O O Hf O Hf O O O O O Hf O Hf Hf O Hf O Hf O O O O O O Hf O Hf O O O O O Hf Hf O O O O Ti O Ti Li O O Ti Li Ti O O O Li O O Li O O", "tags": "101011110110010110111010100010111101110000100001001010100100000101101100222222211122122112121111122112221122211121212121212121212211221212111211111111111111111111", "positions_angstrom": [[6.085, 0.236, 10.543], [9.276, 6.598, 8.775], [1.119, 9.978, 9.852], [2.996, 5.014, 5.058], [7.812, 2.046, 11.239], [8.787, 6.482, 12.777], [1.828, 1.254, 12.247], [10.04, 8.425, 11.351], [1.563, 6.036, 6.789], [8.729, 6.376, 10.252], [10.371, 9.96, 10.94], [9.256, 2.443, 7.343], [2.486, 1.594, 8.783], [5.321, 1.09, 12.931], [8.118, 1.306, 7.232], [8.971, 0.013, 10.292], [4.294, 4.268, 12.05], [5.619, 5.34, 8.329], [2.35, 2.761, 12.795], [2.539, 0.235, 9.654], [3.25, 0.579, 11.162], [3.418, 9.474, 7.312], [1.617, 9.226, 18.836], [8.483, 7.932, 8.257], [4.792, 9.136, 12.163], [4.455, 5.193, 5.761], [5.246, 6.572, 5.399], [1.819, 4.564, 6.126], [4.96, 0.184, 11.712], [4.248, 5.209, 7.419], [4.179, 7.297, 15.19], [0.66, 3.418, 10.264], [2.496, 0.408, 13.598], [9.701, 3.806, 10.93], [0.328, 7.123, 8.722], [7.394, 8.33, 11.546], [8.76, 7.436, 11.486], [1.886, 4.393, 10.722], [0.644, 3.569, 8.63], [4.739, 2.2, 7.475], [10.146, 8.079, 6.348], [4.772, 8.794, 6.737], [5.601, 5.122, 11.502], [6.522, 4.073, 7.81], [7.016, 1.912, 6.198], [3.622, 9.763, 8.915], [6.17, 6.789, 7.857], [5.607, 6.459, 12.417], [5.922, 2.996, 6.719], [5.887, 7.631, 6.484], [7.562, 0.856, 10.196], [8.675, 8.676, 6.831], [5.044, 8.609, 14.774], [8.685, 10.321, 6.88], [1.09, 1.966, 10.844], [0.257, 4.085, 6.023], [2.465, 3.141, 6.647], [8.7, 3.362, 13.408], [2.119, 8.528, 7.165], [7.323, 1.287, 8.646], [10.026, 3.853, 7.476], [3.101, 0.407, 6.579], [5.366, 3.873, 5.459], [2.644, 4.234, 12.139], [0.922, 7.451, 7.228], [8.36, 3.447, 11.821], [7.019, 4.385, 11.687], [9.201, 5.213, 7.876], [1.562, 6.372, 14.267], [5.368, 5.358, 9.913], [3.167, 1.871, 7.327], [7.318, 8.254, 5.994], [9.703, 2.164, 21.023], [8.348, 9.168, 22.484], [3.097, 5.663, 22.493], [8.347, 5.663, 22.485], [9.716, 5.662, 21.016], [7.046, 3.911, 22.122], [9.715, 9.165, 21.015], [6.532, 2.523, 14.957], [4.244, 9.174, 18.83], [6.493, 0.433, 16.698], [1.801, 7.413, 22.123], [7.052, 7.414, 22.115], [4.846, 5.856, 15.215], [8.289, 0.428, 20.533], [5.898, 2.166, 22.551], [7.949, 0.494, 18.379], [7.979, 7.38, 18.382], [3.039, 3.906, 20.542], [9.416, 9.079, 18.915], [1.793, 0.416, 22.13], [9.378, 0.326, 16.952], [4.21, 5.86, 18.9], [6.84, 2.188, 18.514], [0.838, 3.911, 17.46], [5.478, 9.212, 17.114], [0.645, 2.164, 22.553], [5.568, 3.911, 20.738], [0.182, 2.007, 17.105], [2.588, 3.839, 18.528], [4.463, 5.664, 21.021], [0.32, 3.911, 20.74], [5.908, 5.669, 22.543], [1.626, 1.966, 18.594], [9.393, 2.183, 18.878], [3.052, 7.416, 20.539], [5.567, 0.418, 20.739], [4.451, 2.165, 21.03], [4.166, 2.066, 18.767], [2.84, 0.36, 18.446], [8.988, 3.203, 16.529], [5.909, 9.162, 22.545], [1.434, 0.186, 16.734], [5.578, 7.415, 20.727], [9.325, 7.524, 16.755], [7.046, 0.416, 22.122], [6.928, 5.618, 18.699], [4.463, 9.165, 21.023], [0.148, 9.168, 17.362], [3.089, 2.167, 22.511], [2.77, 7.499, 18.497], [8.29, 3.905, 20.534], [5.384, 5.637, 17.255], [0.656, 5.667, 22.547], [1.359, 7.588, 16.99], [3.097, 9.167, 22.495], [1.322, 2.298, 15.421], [0.319, 0.418, 20.74], [3.038, 0.427, 20.544], [5.349, 2.27, 16.864], [1.515, 5.37, 15.519], [1.794, 3.911, 22.129], [8.34, 2.166, 22.502], [6.927, 9.231, 18.576], [0.33, 7.414, 20.73], [3.939, 0.232, 16.712], [8.303, 7.416, 20.529], [8.016, 3.85, 18.399], [0.346, 5.843, 17.183], [3.97, 2.278, 15.264], [0.655, 9.161, 22.546], [3.924, 4.024, 17.083], [8.179, 5.504, 15.224], [6.208, 8.094, 12.906], [1.701, 5.776, 18.695], [2.625, 1.069, 15.304], [6.469, 0.742, 14.417], [6.544, 4.019, 16.854], [0.205, 7.233, 14.304], [8.826, 7.035, 14.535], [4.974, 2.702, 13.68], [7.931, 3.653, 15.08], [9.417, 5.624, 18.702], [6.48, 7.406, 16.976], [7.566, 8.315, 14.208], [3.362, 9.156, 13.471], [2.034, 5.431, 13.025], [3.951, 7.58, 16.808], [2.642, 3.819, 15.447], [0.507, 0.189, 12.26], [2.794, 7.477, 14.343]]}, "run_times": ["melt and quench of 2 cells with the learned potential PET-MAD, 64 runs (162 atoms): 2,114 to 5,623 s each on 4 vCPUs (AMD EPYC, Intel Xeon).", "r²SCAN relaxation, 128 runs (162 atoms): 72 to 1,006 s each on 16 vCPUs (AMD EPYC, Intel Xeon).", "HSE06 single point, 4 runs (162 atoms): 407 to 1,090 s each on 16 vCPUs (AMD EPYC, Intel Xeon)."]}